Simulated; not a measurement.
{"formula": "Ta3B2S", "space_group": "P6_3/mmc", "property": "relaxed structure and formation energy", "method": {"name": "r²SCAN", "program": "dft", "known_error": "On alloys and other crystals with few anions or none in our tests, it missed measured formation enthalpies by 0.05 eV per atom and volumes by 1.5% on average. Its competing phases and elements may have used any of our builds. Put on one zero, their energies agreed within 0.13 meV per atom in nine of ten, but about one magnetic run in fifty ended in another state."}, "notes": ["A learned potential took the relaxation's first steps, and DFT finished it. No distortion of lower symmetry was looked for, except any that an order of spins or orbitals brings, so the crystal may be unstable against one.", "The values with spin–orbit coupling rest on a further run, with no atom moved. All the others leave it out.", "The hull is built from a list of measured and predicted phases of these elements, in the same method. Most of those were relaxed by a learned potential and then loosely by DFT, which in a few left the potential's cell as it was.", "In our tests the cohesive energies of 22 transition metals missed by 0.4 eV per atom on average, and a compound carries its elements' errors in proportion.", "The states at the Fermi level are averaged over about 0.1 eV.", "A label such as Ta1 counts that element's sites, in the structure's order.", "The formation energy is relative to bcc Ta, α-rhombohedral B and orthorhombic S₈.", "Our list of phases has no other structure of this formula, so none was compared."], "structure": {"cell": {"a": 3.324, "c": 16.745}, "sites": [["Ta", "2a", 0, 0, 0], ["Ta", "4f", "1/3", "2/3", 0.1448], ["B", "4f", "1/3", "2/3", 0.5778], ["S", "2b", 0, 0, 0.25]], "relaxed_in": "r²SCAN", "before_relaxation": {"source": "a calculated one from the Open Quantum Materials Database", "space_group": "P6_3/mmc", "cell": {"a": 3.328, "c": 16.835}, "sites": [["Ta", "2a", 0, 0, 0], ["Ta", "4f", "1/3", "2/3", 0.1455], ["B", "4f", "1/3", "2/3", 0.5775], ["S", "2b", 0, 0, 0.25]]}}, "values": {"formation_energy_eV_per_atom": -0.844, "energy_above_hull_meV_per_atom": 95, "cohesive_energy_eV_per_atom": 7.38, "band_gap_eV": 0.0, "states_at_fermi_level_per_eV_per_atom": 0.25, "unenhanced_sommerfeld_coefficient_mJ_per_K2_per_mol_of_atoms": 0.58, "density_g_per_cm3": 12.36, "volume_Å3_per_atom": 13.35, "magnetic_order": "none", "formation_energy_with_spin_orbit_eV_per_atom": -0.841, "band_gap_with_spin_orbit_eV": 0.0, "states_at_fermi_level_with_spin_orbit_per_eV_per_atom": 0.25, "dimensions_of_bonding": 3, "is_polar": false, "nearest_neighbours_Å": {"Ta–B": 2.22, "Ta–S": 2.61}, "neighbours": {"Ta1": "6 B at 2.32 Å and 12 Ta (6 at 3.09 and 6 at 3.32 Å) [TaB₆ octahedron]", "Ta2": "3 B at 2.22 Å, 3 S at 2.61 Å and 10 Ta (3 at 3.09, 6 at 3.32 and 1 at 3.52 Å) [TaB₃S₃ octahedron, angles 79 to 97°]", "B": "6 Ta (3 at 2.22 and 3 at 2.32 Å)", "S": "6 Ta at 2.61 Å"}, "lowest_mixture_of_other_formulas": [{"formula": "TaB", "space_group": "Cmcm", "share_of_atoms": 0.667, "formation_energy_eV_per_atom": -0.884, "structure_is_from": "the Materials Project"}, {"formula": "Ta2S3", "space_group": "P6_322", "share_of_atoms": 0.167, "formation_energy_eV_per_atom": -1.215, "structure_is_by_analogy": true}, {"formula": "Ta3S2", "space_group": "Aem2", "share_of_atoms": 0.167, "formation_energy_eV_per_atom": -0.88, "structure_is_from": "the Materials Project"}], "energy_above_that_mixture_meV_per_atom": 95}, "notes_on_the_results": {"notes": ["Through its 3 S, Ta2 shares a face with 1 Ta, and corners with 12 Ta (Ta–S–Ta 79 to 137°). That count leaves out B.", "No lower state came from starting with parallel spins."]}, "run_times": {"relaxation_and_ground_state": ["The learned potential PET-MAD, first guess at the structure, which DFT may not use (12 atoms): 11 s on 4 vCPUs (Intel Xeon).", "r²SCAN single point, 5 runs (12 atoms): from 10 s (363 k-points, spin-polarised, light settings) to 26 s (675 k-points) on 4 vCPUs, summing to 73 s.", "r²SCAN relaxation, 2 runs (12 atoms): 7 s (675 k-points, 4 steps) and 11 s (363 k-points, 6 steps) on 16 vCPUs.", "r²SCAN single point with band energies (12 atoms, 432 k-points, bands at 138 k-points): 18 s on 16 vCPUs (Intel Xeon).", "r²SCAN single point with density of states (12 atoms, 162 k-points, 1,296-point k-mesh for the density of states): 26 s on 4 vCPUs (Intel Xeon).", "r²SCAN+SOC single point with density of states (12 atoms, 162 k-points, 1,296-point k-mesh for the density of states): 33 s on 16 vCPUs (Intel Xeon).", "Together these used 26 vCPU-minutes."]}}